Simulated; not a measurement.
{"material": "amorphous SiO₂/largely crystalline HfO₂ with an oxide layer of 50% Ge and 50% Li, at 3.6×10¹⁴ cations/cm²", "family": "thinner and thicker dipole layers between amorphous silica and largely crystalline hafnia", "design": {"dopant": "Li", "codopant": "Ge", "share": 50, "cations": 4}, "added_cations_1e14_per_cm2": {"Ge": 1.81, "Li": 1.81}, "method": "Learned potentials made this structure. NEP89 quenched the two films, and PET-MAD relaxed them, and then, with every mass set to 25 u, melted the middle of the stack at 5000 K, held it at 3200 K for 4.5 ps, cooled it to 1400 K in 9 ps and then to 100 K, and relaxed it. r²SCAN at 500 eV (PAW, Γ point, dipole correction) then relaxed it for up to 12 steps, towards 0.12 eV/Å. Atoms tagged 0 stayed where the potentials put them, and those tagged 2 moved as one body. The undoped stacks' and crystalline oxides' values were calculated beforehand in the DFT code, with the same PAW files. A threshold shift is the vacuum step of a blank, which is the same stack with a layer of HfO₂, less this stack's. The blank's layer has as many cations as this one. What HSE06 adds to the blank is taken from a blank with eight. No cell was tested for whether bonds still join the silica to the hafnia.", "check_against_measurements": "At this dose the method failed its check. With La, Al and Y, mean shifts from the blank were 0.165 V off, where predicting no shift gives 0.166, though the three came out in the measured order. From the stack with no layer, which wasn't the check's zero, they were 0.05 V off. The measured values were interpolated or scaled from other doses, and the other elements and quantities are unchecked at this one. No measured shift was compared for Ge. No measured shift was compared for Li.", "limits": "There is no silicon channel, gate metal or fixed charge, and the layer was put at the interface by hand. The potentials have no explicit long-range electrostatics. PET-MAD's energies favour large dipoles more than r²SCAN's do, so it probably exaggerates differences between layers. The slab's free faces can set its gap. The melt's height is fixed by an assumed volume for each oxide, which the added thickness mostly repeats.", "note": "This is one small glass. Its step scatters from glass to glass by 0.6 to 1.2 V, depending on the layer, so only the mean of many is a prediction. A state's shares are as the DFT code divides it among the atoms, and another division would give other shares.", "zero_of_the_shifts": "The blank only adds HfO₂ to HfO₂, which should shift nothing, yet its vacuum step lies 0.21 ± 0.05 V from that of the stack with no layer, for an unknown cause. So the zero of these shifts is unsure by about that much, and those from the blank were mostly more negative than the measured ones.", "threshold_shift_of_all_cells_V": {"mean": -0.476, "standard_error": 0.076, "cells": 126, "mean_from_the_stack_with_no_layer": -0.257}, "r2SCAN": {"vacuum_step_hafnia_less_silica_eV": -1.945, "slab_gap_eV": 3.314, "highest_filled_state_shares": {"O": 0.91, "Si": 0.04, "Hf": 0.0, "Ge": 0.01, "Li": 0.04}, "lowest_empty_state_shares": {"O": 0.4, "Si": 0.0, "Hf": 0.6, "Ge": 0.0, "Li": 0.0}, "threshold_shift_V": 1.281, "largest_force_left_eV_per_angstrom": 0.106, "dopants": {"Ge": {"effective_coordination_number": 3.81, "oxygen_bond_angstrom": 1.751, "share_of_its_oxygens_on_Si": 0.29, "share_of_its_oxygens_on_Hf": 0.57}, "Li": {"effective_coordination_number": 3.46, "oxygen_bond_angstrom": 2.004, "share_of_its_oxygens_on_Si": 0.83, "share_of_its_oxygens_on_Hf": 0.0}}, "Si_O_Si_bridges": 43, "oxygens_on_one_Si": 10, "O_O_bonds": 0}, "structure_from_the_learned_potentials": {"cell_angstrom": [10.5, 10.5, 27.0], "elements": "O O O O O O O O O Si O O Si Si O Si Si Si O O O O O O O Si O O O O O Si O O O O O O O O O O Si Si Si O Si O O O Si O O O Si Si O O Si Si Si O Si O Si Si O O Si O Si Si O Hf O O Hf Hf Hf O O Hf Hf O O O O Hf O O O O Hf Hf Hf Hf Hf O O O O Hf Hf O O O Hf O Hf O O O Hf Hf O O Hf O O Hf O Hf O O O Hf Hf O O O O O O Hf O O O O O O O O O O O Ge O Li O O Ge Li O", "tags": "011011101101010001010010001001110010000111001101111111010001000001001111211122121221111211221111112221122222122211212222221212211111221222121111111111111", "positions_angstrom": [[2.528, 2.356, 7.59], [3.111, 8.244, 10.548], [9.576, 0.297, 10.736], [9.384, 2.866, 5.318], [2.777, 2.71, 11.949], [0.802, 4.292, 11.341], [10.486, 9.98, 13.27], [5.701, 1.542, 7.976], [4.597, 1.757, 10.281], [1.758, 7.872, 9.738], [9.777, 0.232, 5.587], [0.945, 6.67, 10.426], [1.121, 2.605, 8.364], [9.852, 0.622, 12.316], [4.651, 5.591, 5.048], [5.046, 5.304, 8.202], [5.757, 1.38, 6.363], [9.782, 9.58, 9.663], [10.267, 6.33, 7.403], [8.455, 1.026, 13.069], [6.161, 8.542, 7.705], [0.676, 4.146, 8.208], [4.488, 9.039, 12.799], [8.3, 8.687, 6.036], [2.06, 7.514, 8.188], [2.782, 2.344, 5.972], [2.915, 0.154, 11.609], [6.246, 7.569, 5.262], [6.214, 5.723, 7.17], [8.906, 8.413, 10.37], [0.845, 9.205, 9.762], [10.404, 5.556, 10.937], [2.756, 3.814, 5.284], [6.211, 10.37, 5.888], [7.175, 2.44, 10.121], [10.495, 1.789, 7.523], [9.468, 9.701, 8.042], [2.093, 6.323, 5.879], [4.251, 1.66, 5.75], [6.2, 8.816, 10.316], [1.22, 2.149, 9.889], [7.097, 6.697, 9.827], [6.706, 8.83, 6.208], [8.045, 3.649, 5.904], [3.129, 9.079, 11.942], [4.874, 1.385, 12.898], [3.29, 5.213, 5.866], [6.256, 3.989, 12.181], [0.298, 1.92, 12.349], [4.722, 6.693, 8.991], [3.816, 1.506, 11.65], [5.465, 4.036, 9.1], [4.66, 3.708, 14.614], [1.953, 8.41, 12.832], [1.117, 7.121, 6.917], [7.859, 0.623, 14.576], [1.428, 1.684, 5.323], [7.371, 4.934, 5.076], [9.78, 4.975, 8.169], [1.261, 2.774, 11.392], [6.162, 5.963, 5.565], [6.855, 2.518, 5.927], [9.676, 9.382, 6.471], [8.59, 4.231, 7.344], [10.389, 1.69, 5.891], [5.964, 7.731, 9.1], [3.717, 4.89, 7.397], [0.492, 8.458, 6.226], [7.478, 7.901, 10.924], [9.363, 5.18, 9.714], [5.801, 2.399, 9.368], [0.897, 8.838, 13.99], [3.571, 9.134, 21.952], [3.631, 4.32, 16.749], [8.621, 3.294, 16.802], [5.009, 8.426, 15.795], [1.822, 2.734, 21.522], [1.823, 7.983, 21.52], [0.173, 4.291, 16.602], [7.074, 6.694, 21.888], [0.1, 2.834, 18.084], [3.572, 5.319, 20.421], [5.323, 7.982, 21.52], [0.177, 0.366, 18.228], [5.696, 3.258, 17.01], [3.531, 2.834, 18.178], [7.11, 5.576, 18.29], [0.076, 0.069, 20.421], [0.066, 8.068, 17.696], [1.889, 3.047, 16.295], [0.07, 3.884, 21.945], [5.321, 9.449, 20.132], [1.747, 1.764, 17.896], [5.198, 1.572, 17.843], [5.307, 7.114, 17.727], [9.29, 6.012, 14.135], [7.155, 4.604, 16.521], [4.434, 0.986, 15.824], [0.073, 6.695, 21.888], [3.574, 1.444, 21.894], [1.823, 4.198, 20.13], [5.851, 8.222, 13.85], [3.507, 9.563, 16.3], [8.825, 9.453, 20.128], [1.825, 1.472, 19.94], [8.826, 6.724, 19.934], [8.822, 2.732, 21.515], [0.073, 9.136, 21.946], [8.986, 1.449, 17.678], [7.07, 3.882, 21.941], [5.319, 1.47, 19.934], [7.074, 1.443, 21.885], [8.808, 7.164, 17.906], [1.659, 6.932, 17.877], [5.322, 6.721, 19.936], [7.342, 7.704, 12.506], [5.321, 2.733, 21.515], [8.822, 4.201, 20.127], [8.828, 1.473, 19.932], [0.072, 5.318, 20.42], [1.825, 6.72, 19.937], [7.073, 0.066, 20.419], [8.885, 0.673, 15.826], [3.573, 3.885, 21.948], [1.862, 9.394, 15.236], [7.072, 5.318, 20.42], [3.573, 0.067, 20.426], [0.072, 5.541, 18.311], [1.906, 5.577, 16.415], [3.364, 8.109, 17.701], [3.614, 5.586, 18.337], [3.487, 0.248, 18.075], [1.825, 9.447, 20.128], [8.824, 7.985, 21.516], [7.058, 8.092, 17.741], [3.572, 6.693, 21.892], [0.073, 1.443, 21.892], [5.32, 4.199, 20.126], [7.047, 9.753, 14.438], [7.073, 9.134, 21.945], [7.049, 0.771, 18.189], [10.451, 7.62, 14.447], [10.321, 4.5, 14.648], [5.05, 6.384, 13.615], [8.882, 5.981, 16.301], [5.118, 1.986, 14.502], [6.826, 1.909, 14.8], [7.111, 2.277, 11.949], [7.314, 5.139, 14.51], [5.26, 5.697, 16.369], [5.788, 4.846, 13.547], [7.098, 4.454, 10.465], [9.478, 5.95, 12.169]]}, "structure_after_r2SCAN": {"cell_angstrom": [10.5, 10.5, 27.0], "elements": "O O O O O O O O O Si O O Si Si O Si Si Si O O O O O O O Si O O O O O Si O O O O O O O O O O Si Si Si O Si O O O Si O O O Si Si O O Si Si Si O Si O Si Si O O Si O Si Si O Hf O O Hf Hf Hf O O Hf Hf O O O O Hf O O O O Hf Hf Hf Hf Hf O O O O Hf Hf O O O Hf O Hf O O O Hf Hf O O Hf O O Hf O Hf O O O Hf Hf O O O O O O Hf O O O O O O O O O O O Ge O Li O O Ge Li O", "tags": "011011101101010001010010001001110010000111001101111111010001000001001111211122121221111211221111112221122222122211212222221212211111221222121111111111111", "positions_angstrom": [[2.528, 2.356, 7.59], [3.116, 8.354, 10.492], [9.587, 0.484, 10.608], [9.384, 2.866, 5.318], [2.758, 2.853, 11.934], [0.827, 4.464, 11.343], [10.433, 10.191, 13.115], [5.701, 1.542, 7.976], [4.535, 1.862, 10.194], [1.755, 7.971, 9.7], [9.777, 0.232, 5.587], [0.912, 6.796, 10.387], [1.121, 2.605, 8.364], [9.79, 0.834, 12.185], [4.651, 5.591, 5.048], [5.046, 5.304, 8.202], [5.757, 1.38, 6.363], [9.797, 9.686, 9.644], [10.267, 6.33, 7.403], [8.369, 1.209, 12.899], [6.161, 8.542, 7.705], [0.676, 4.146, 8.208], [4.477, 9.273, 12.676], [8.3, 8.687, 6.036], [2.06, 7.514, 8.188], [2.782, 2.344, 5.972], [2.838, 0.307, 11.52], [6.246, 7.569, 5.262], [6.214, 5.723, 7.17], [8.932, 8.567, 10.434], [0.864, 9.317, 9.728], [10.391, 5.671, 10.879], [2.756, 3.814, 5.284], [6.211, 10.37, 5.888], [7.182, 2.444, 10.105], [10.495, 1.789, 7.523], [9.468, 9.701, 8.042], [2.093, 6.323, 5.879], [4.251, 1.66, 5.75], [6.21, 8.82, 10.34], [1.236, 2.238, 9.909], [7.193, 6.759, 9.822], [6.706, 8.83, 6.208], [8.045, 3.649, 5.904], [3.099, 9.242, 11.848], [4.849, 1.531, 12.775], [3.29, 5.213, 5.866], [6.178, 4.162, 12.005], [0.22, 2.137, 12.314], [4.774, 6.681, 9.035], [3.762, 1.64, 11.559], [5.516, 4.05, 9.068], [4.543, 3.981, 14.38], [1.933, 8.596, 12.76], [1.117, 7.121, 6.917], [7.768, 0.863, 14.409], [1.428, 1.684, 5.323], [7.371, 4.934, 5.076], [9.78, 4.975, 8.169], [1.245, 2.934, 11.377], [6.162, 5.963, 5.565], [6.855, 2.518, 5.927], [9.676, 9.382, 6.471], [8.59, 4.231, 7.344], [10.389, 1.69, 5.891], [6.004, 7.736, 9.112], [3.717, 4.89, 7.397], [0.492, 8.458, 6.226], [7.53, 7.962, 10.935], [9.358, 5.178, 9.7], [5.813, 2.423, 9.34], [0.83, 9.068, 13.851], [3.424, 9.571, 21.706], [3.506, 4.698, 16.507], [8.477, 3.684, 16.609], [4.895, 8.738, 15.612], [1.675, 3.171, 21.276], [1.675, 8.42, 21.273], [0.082, 4.668, 16.345], [6.926, 7.13, 21.642], [-0.007, 3.231, 17.827], [3.424, 5.756, 20.175], [5.175, 8.419, 21.274], [0.035, 0.773, 18.005], [5.567, 3.625, 16.77], [3.392, 3.221, 17.929], [6.936, 5.996, 18.062], [-0.072, 0.506, 20.175], [-0.071, 8.474, 17.433], [1.775, 3.427, 16.035], [-0.078, 4.321, 21.699], [5.173, 9.886, 19.886], [1.618, 2.137, 17.638], [5.065, 1.955, 17.611], [5.188, 7.479, 17.508], [9.07, 6.384, 13.922], [7.017, 4.988, 16.304], [4.332, 1.309, 15.633], [-0.074, 7.132, 21.642], [3.426, 1.881, 21.648], [1.675, 4.635, 19.884], [5.782, 8.425, 13.746], [3.408, 9.905, 16.108], [8.677, 9.89, 19.882], [1.677, 1.908, 19.694], [8.678, 7.161, 19.688], [8.675, 3.169, 21.269], [-0.074, 9.573, 21.7], [8.846, 1.852, 17.451], [6.922, 4.32, 21.695], [5.171, 1.907, 19.688], [6.926, 1.88, 21.639], [8.664, 7.592, 17.659], [1.511, 7.336, 17.622], [5.175, 7.158, 19.69], [7.396, 7.789, 12.542], [5.173, 3.17, 21.269], [8.674, 4.638, 19.881], [8.68, 1.91, 19.686], [-0.076, 5.755, 20.174], [1.677, 7.157, 19.69], [6.925, 0.503, 20.173], [8.803, 0.984, 15.642], [3.425, 4.322, 21.701], [1.751, 9.676, 15.101], [6.924, 5.755, 20.174], [3.425, 0.504, 20.179], [-0.085, 5.96, 18.045], [1.78, 5.968, 16.17], [3.241, 8.487, 17.514], [3.476, 5.97, 18.09], [3.357, 0.63, 17.866], [1.678, 9.884, 19.882], [8.676, 8.422, 21.27], [6.909, 8.514, 17.542], [3.424, 7.13, 21.646], [-0.075, 1.88, 21.645], [5.172, 4.636, 19.879], [6.98, 9.974, 14.303], [6.925, 9.571, 21.699], [6.914, 1.168, 17.967], [10.36, 7.876, 14.292], [10.089, 4.856, 14.453], [4.909, 6.637, 13.319], [8.63, 6.438, 16.047], [5.047, 2.277, 14.313], [6.751, 2.164, 14.607], [7.034, 2.422, 11.916], [7.138, 5.421, 14.292], [5.127, 6.07, 16.12], [5.65, 5.097, 13.295], [7.162, 4.494, 10.332], [9.389, 6.148, 12.005]]}, "run_times": ["melt and quench of 2 cells with the learned potential PET-MAD, 64 runs (153 atoms): 1,897 to 5,195 s each on 4 vCPUs (AMD EPYC, Intel Xeon).", "r²SCAN relaxation, 127 runs (153 atoms): 91 to 842 s each on 16 vCPUs (AMD EPYC, Intel Xeon).", "HSE06 single point, 4 runs (153 atoms): 380 to 517 s each on 16 vCPUs (AMD EPYC)."]}